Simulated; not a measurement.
{"formula": "RuGa6", "space_group": "Cmcm", "property": "orbital make-up of the electronic states", "method": {"name": "r²SCAN, with Löwdin's projections of the states", "program": "our DFT code", "known_error": "In our tests on 61 crystals, our DFT code and VASP agreed within 0.05 eV on a centre and 1 point on a share nine times in ten, but another choice of orbitals often changes a share by 10 to 60% of itself, and typically moves a centre by 0.1 eV, or by 0.3 for an early metal's d and 0.7 for a metal's p."}, "notes": ["Our DFT code projects the states on free atoms' orbitals, made orthogonal by Löwdin's method, and our own script averages over energy, so counts and shares are approximate.", "A shell's centre is the mean energy of the middle 80% of its filled states, over all its element's atoms, and its marks are the means around their 10% and 90% points. Its count includes its share of the bonds, so a formally empty shell has one too.", "Energies are from the Fermi level, and states are counted down to −12 eV, or −17 for Ga 4s and Ga 4p. A shell may have gaps between its marks, so its centre is a mean and needn't be a level. Weight in a distant band can pull a mark far out, and the centre too.", "Densities of states are of both spins, and are converged to about 5%, except beside narrow peaks and in dips. Those at the Fermi level are averaged over about 0.1 eV, so beside a steep edge they take in its tail.", "The rest of the states lies in shells that aren't named, such as most elements' outer s, or in no orbital, as between the atoms. Most metals' empty p shells aren't projected on, so their neighbours' counts and shares take in part of that weight."], "structure": {"cell": {"a": 7.308, "b": 6.609, "c": 9.33}, "sites": [["Ru", "4c", 0, 0.035, 0.25], ["Ga", "8e", 0.183, 0, 0], ["Ga", "8f", 0, 0.3651, 0.1044], ["Ga", "8g", 0.1797, 0.7033, 0.25]], "relaxed_in": "r²SCAN", "starting_structure": "a calculated one from the Alexandria database"}, "values": {"filled_shells": {"Ru 4d": {"electrons_per_atom": 7.5, "centre_eV": -2.96, "lower_mark_eV": -5.4, "upper_mark_eV": -1.2}, "Ga 4s": {"electrons_per_atom": 1.1, "centre_eV": -6.46, "lower_mark_eV": -10.8, "upper_mark_eV": -1.7}, "Ga 4p": {"electrons_per_atom": 1.9, "centre_eV": -4.65, "lower_mark_eV": -9.7, "upper_mark_eV": -1.1}}, "states_at_the_fermi_level_per_eV_per_atom": 0.21, "mean_states_per_eV_per_atom_in_ranges_from_the_fermi_level": {"−1.5 to 0 eV": 0.33, "−0.3 to 0 eV": 0.23, "0 to 0.3 eV": 0.2, "0 to 1.5 eV": 0.4}, "shares_at_the_fermi_level_percent": {"Ga 4p": 48, "Ga 4s": 27, "Ru 4d": 21, "the rest": 3}, "states_at_the_fermi_level_per_eV_per_atom_of_its_element": {"Ru 4d": 0.31, "Ga 4s": 0.066, "Ga 4p": 0.12}}, "ground_state": {"method": "r²SCAN", "program": "our DFT code", "energy_above_hull_meV_per_atom": 119, "magnetic_order": "none"}, "notes_on_the_results": {"notes": ["Within 1.5 eV of the Fermi level the density of states, per eV and atom and averaged over about 0.1 eV, is highest (0.51) at +1.15 eV. Within 1.5 eV of the Fermi level it is lowest (0.17) at +0.10 eV."]}, "run_times": {"this_property": ["Our DFT code, r²SCAN single point with density of states (14 atoms, 196 k-points, 1,372-point k-mesh for the density of states): 20 s on 16 vCPUs (AMD EPYC)."]}}